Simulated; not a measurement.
{"formula": "AgSO3F", "space_group": "P2_1", "property": "point defect", "of": {"defect": "interstitial O"}, "method": {"name": "r²SCAN supercell at one k-point, searched from several starting structures in PBEsol, corrected for its size, and set against HSE06's band edges", "program": "VASP 6.6.1, with our DFT code for the band edges and the permittivity, and pydefect 0.10.1 for the correction", "known_error": "This sort of defect wasn't checked systematically, but donors' levels deeper than 0.1 eV were 0.4 eV from measured ones on average, and anion vacancies' 0.6 eV; formation energies were 0.5 eV off for Schottky and Frenkel pairs, nearly all in halides, and a like calculation of neutral oxygen vacancies was 0.8 eV off."}, "notes": ["Charges from +2 to −2 were calculated, in a supercell of 72 atoms whose images lie 9.7 Å apart. There, at one mean-value k-point, away from Γ, VASP relaxed 23 defect structures with PBEsol, and then, with r²SCAN, the best at each charge that the defect held. A relaxation stops, often at its first step in the second functional, once it is predicted to gain under 4 meV more in the first or 8 meV in the second, and that gain is counted. One that runs out of steps may have up to 50 meV left. The size correction (after Kumagai and Oba) uses a static permittivity of 5.6 to 6.3 by axis.", "The remaining notes are on the crystal's structure and ground state.", "r²SCAN puts Cu's and Ag's filled d levels too high, so such a compound's gap is typically 0.8 to 1.5 eV too narrow, and can close."], "caution": "Some of these results are doubtful; see the notes after them.", "structure": {"cell": {"a": 5.402, "b": 8.205, "c": 7.57, "beta": 94.94}, "sites": [["Ag", "2a", 0.2074, 0, 0.1942], ["Ag", "2a", 0.2076, 0.5253, 0.2227], ["S", "2a", 0.2742, 0.2844, 0.6511], ["S", "2a", 0.3231, 0.7619, 0.8228], ["O", "2a", 0.0593, 0.2676, 0.7523], ["O", "2a", 0.2156, 0.6151, 0.8896], ["O", "2a", 0.2201, 0.9144, 0.8791], ["O", "2a", 0.2632, 0.4164, 0.5261], ["O", "2a", 0.4067, 0.2599, 0.1705], ["O", "2a", 0.488, 0.7646, 0.2457], ["F", "2a", 0.2396, 0.7582, 0.6177], ["F", "2a", 0.2587, 0.1233, 0.5315]], "relaxed_in": "r²SCAN", "starting_structure": "a calculated one from the Materials Project"}, "values": {"stable_charges": null, "transition_levels": null, "formation_energy_with_fermi_level_at_valence_band_top_eV": null, "formation_energy_with_fermi_level_in_mid_gap_eV": null}, "ground_state": {"method": "r²SCAN", "program": "our DFT code", "energy_above_hull_meV_per_atom": 0, "magnetic_order": "none"}, "notes_on_the_results": {"notes": ["The band edges are HSE06's, by our DFT code, 4.4 eV apart. Aligned by the mean electrostatic potential, HSE06's valence-band top lies 0.96 eV below r²SCAN's, and its conduction-band bottom 0.57 eV above r²SCAN's, whose gap is 2.86 eV with the supercell's settings. Unless it is said below, a deep level stays put while those edges move, so its depth changes by that edge's shift.", "The defect's levels aren't settled, since at a charge of 0 the whole cell rearranged. Started from the same rearrangement, the perfect supercell gains nothing that matters in PBEsol, so the rearrangement is the defect's own, and reaches too far for this cell.", "The study goes on without counting those runs of the defect, so none of the numbers below is settled. As the Fermi level rises through the gap, the defect's charge goes from 0 to −1, then −2. (0/−1) isn't settled: at a charge of 0, a state that holds its hole may be missing. (−1/−2) lies 3.17 eV above the valence-band top and 1.22 eV below the conduction-band bottom: its hole traps itself on a single Ag (one with 1 F and 2 O neighbours). That comes from the closed shell's own orbital, counted from the band edge, which avoids the self-interaction that spreads such a carrier. This level moves with that edge, so HSE06's shift is no part of its depth. It isn't known whether the defect can turn positive.", "At a charge of −2, it has 1 S at 1.47 Å, and one F atom has moved 2.0 Å away from it. At a charge of −1 the defect has the trapped hole. 70% of its orbital is on one Ag, with 13% on one F nearby. The Ag's bond to F, of 2.20 Å, shortens by 0.20 Å, and its 2 bonds to O, of 2.48 Å, change by between −0.27 and +0.12 Å. The Ag moves 0.35 Å relative to those neighbours.", "Formation energy, not settled: 0.55 eV with the Fermi level in mid-gap (2.50 eV or less at the valence-band top and −2.87 eV at the conduction-band bottom), under the conditions of growth that favour the defect most, with a chemical potential, counted from the element at 0 K, of −1.10 eV for O, in equilibrium with O₂ gas at 1000 K and 1 bar. Under the conditions that favour it least, it costs 0.63 eV more. Where the energy is below zero, the defect would form until it had moved the Fermi level.", "At a charge of −1 the defect can capture an electron from the conduction-band bottom, which frees 1.22 eV. Its luminescence isn't settled, since its levels aren't, so these numbers are only for information. The atoms then move, by 8.8 amu^½ Å in mass-weighted distance, and give 1.44 eV to phonons, which is more than that, so it gives off no light. Of that relaxation, 0.60 eV is the correction for the cell's size, mostly for the ions' polarisation beyond it. The motion and its forces are only those within the cell. By the forces that set off that motion, the phonons' mean energy is 58 meV, and so the Huang–Rhys factor is 25. The two states' parabolas cross 0.01 eV up, which is the classical barrier to capture without light. Any error in HSE06's gap passes into these energies.", "At a charge of 0 and −2 at least one starting structure didn't settle, or rearranged the whole cell, and is left out.", "These further numbers aren't settled. Another state at a charge of 0 isn't counted, since the whole cell rearranged. If it is counted, then by r²SCAN's own states, at +2, +1, 0, −1 and −2, without the trapped one, (0/−1) lies 0.99 eV above the valence-band top.", "Only its likeliest places were calculated, so a lower one may have been missed. At a charge of −2 it has pushed one F so far that it may have taken that atom's site, and left that atom as the interstitial. The two may then cost less apart. Only the nearest neighbours are listed, so longer bonds may be left out."]}, "run_times": {"this_property": ["Our DFT code, r²SCAN single point (24 atoms, 36 k-points): 24 s on 4 vCPUs (Intel Xeon 6975P-C).", "Our DFT code, HSE06 single point with band energies (24 atoms, 36 k-points, bands at 1 k-point): 2.5 min on 16 vCPUs (AMD EPYC).", "Our DFT code, r²SCAN single point with band energies (24 atoms, 60 k-points, bands at 4 k-points): 18 s on 4 vCPUs (AMD EPYC 9R45).", "Our DFT code, r²SCAN DFPT Γ-point phonons, permittivity and Born charges with their ground state (24 atoms, 36 k-points, further k-points of its own for the field's response): 7 s on one H100 GPU.", "pydefect, finite-size charge corrections, 27 runs: 2 to 4 s each on 4 vCPUs, summing to 78 s.", "Its runs, timed or not, include those on the perfect crystal, and any on an element, but not those behind its hull of competing phases."]}}